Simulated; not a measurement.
{"property": "energy of a planar fault", "host": "Ag", "host_structure": "fcc", "fault": "intrinsic stacking fault on (1 1 1)", "condition": "−2% of biaxial strain", "series": ["The intrinsic stacking fault on (1 1 1) in fcc Ag, by biaxial strain"], "definition": "The energy is the excess over the perfect crystal, for each unit of the fault's area. The strain lies in the fault's plane, and the crystal is free along the normal.", "method": "r²SCAN, with plane waves and PAW, in a periodic cell of 11 atoms with no vacuum, and one fault in its 27 Å. The stacking defines the structure, so none was searched for. The atoms and the cell relaxed along the normal, keeping the threefold symmetry. The plane waves faded out smoothly about a cutoff of 420 eV, with Gaussian smearing of 0.2 eV, and energies are taken to zero width. It was relaxed on 21×21×3 k-points, and its energy is on 39×39×4. The DFT code's search for lower electronic states ran on each final structure, and included magnetic ones. PBEsol, RPBE and LDA repeated it as single points on r²SCAN's structures, at 330, 330 and 330 eV. The structures were scaled by 0.988 for PBEsol, 1.026 for RPBE and 0.975 for LDA, which brings the pure host to that functional's own volume. There is no spin–orbit coupling, and no vibration or temperature. Neighbours are listed out to 3.54 Å, or to 1.22 times the nearest one's distance if that is more.", "known_errors": "Against measured intrinsic faults in eight fcc metals, three of them from compilations, the median error was 7% (11 mJ/m²) in r²SCAN, 9% in PBEsol and 21% in RPBE. Other stackings weren't checked, nor any hcp metal but Co. Cells half as long again moved 14 faults' energies by 1.2 mJ/m² (0.5%) on average, and at most by 9 (2.5%). A metal's expansion is an estimate, corrected by the finer mesh's stress and a guessed stiffness, and can differ by 0.05 Å from its relaxed structure's. The effect of strain or of carriers hasn't been checked against measurements.", "fault_energy_mJ_per_m2": {"r2SCAN": 14.3, "PBEsol": 19.6, "RPBE": 9.5, "LDA": 21.8}, "agreement": "The methods agree on the sign. They span 12.3, or 75% of their mean size.", "at_the_fault_r2SCAN": {"energy_for_each_cell_of_the_plane_meV": 6.2, "area_of_that_cell_ang2": 7.01, "on_the_coarser_mesh_mJ_per_m2": 11.7, "expansion_along_the_normal_ang": 0.02, "layers_by_cubic_or_hexagonal_stacking": "ccccchhcccc", "nearest_inequivalent_atoms": [{"element": "Ag", "height_ang": -3.62, "stacking": "cubic", "neighbours_ang": "6 Ag at 2.845, 6 Ag at 2.919", "bader_charge_e": 0.0}, {"element": "Ag", "height_ang": -1.21, "stacking": "hexagonal", "neighbours_ang": "6 Ag at 2.845, 6 Ag at 2.922", "bader_charge_e": 0.0}]}, "perfect_crystal_r2SCAN": {"space_group": "Fm-3m (225)", "unstrained_cell_to_which_the_indices_refer": {"a_ang": 4.105, "b_ang": 4.105, "c_ang": 4.105, "alpha": 90.0, "beta": 90.0, "gamma": 90.0}, "bulk_modulus_at_fixed_shape_and_sites_GPa": 103, "stress_xx_yy_zz_GPa_tension_positive": [-4.1, -4.1, 0.0], "atoms": [{"element": "Ag", "neighbours_ang": "6 Ag at 2.845, 6 Ag at 2.918", "bader_charge_e": 0.0}]}, "structure_r2SCAN": {"space_group": "P-3m1 (164)", "cell_ang": [[2.845, 0.0, 0.0], [1.422, 2.464, 0.0], [0.0, 0.0, 26.546]], "atoms_ang": ["Ag 0.000 0.000 -0.006", "Ag 2.845 1.642 2.406", "Ag 1.422 0.821 4.818", "Ag 0.000 0.000 7.230", "Ag 2.845 1.642 9.642", "Ag 1.422 0.821 12.058", "Ag 2.845 1.642 14.477", "Ag 1.422 0.821 16.892", "Ag 0.000 0.000 19.304", "Ag 2.845 1.642 21.716", "Ag 1.422 0.821 24.128"]}, "run_times": ["r²SCAN relaxation of the perfect crystal, in the DFT code (1 atoms): 11 s on 8 vCPUs (AMD EPYC).", "r²SCAN relaxation of a fault, with single points of it and of the perfect crystal, in the DFT code (11 atoms): 239 s on 16 vCPUs (AMD EPYC).", "PBEsol search for the perfect crystal's volume, in the DFT code (1 atoms): 5 s on 8 vCPUs (AMD EPYC).", "PBEsol single points on r²SCAN's structures, in the DFT code (11 atoms): 139 s on 16 vCPUs (Intel Xeon).", "RPBE search for the perfect crystal's volume, in the DFT code (1 atoms): 6 s on 8 vCPUs (AMD EPYC).", "RPBE single points on r²SCAN's structures, in the DFT code (11 atoms): 255 s on 16 vCPUs (Intel Xeon).", "LDA search for the perfect crystal's volume, in the DFT code (1 atoms): 4 s on 8 vCPUs (AMD EPYC).", "LDA single points on r²SCAN's structures, in the DFT code (11 atoms): 194 s on 16 vCPUs (Intel Xeon)."]}